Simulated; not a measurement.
{"material": "amorphous Si₀.₈Ta₀.₂O₁.₂₈N₀.₅₅ on GaN", "family": "amorphous insulators on GaN and silicon carbide", "design": {"channel": "GaN", "host": "Si", "guest": "Ta", "share": 0.2, "nitrogen": 0.3}, "what": "one periodic stack of amorphous Si₀.₈Ta₀.₂O₁.₂₈N₀.₅₅ and GaN(0001), with two interfaces", "formula": "Ga120Ta9H18N147O63Si36", "method": "Quenched from the melt with the learned potential PET-MAD, and partly relaxed in r²SCAN with the channel's inner planes held. The barriers use this stack's line-up, HSE06 edges for the channel, and dielectric-dependent PBE0 edges for the vibrating glass. The channel is two mirrored halves, whose backs are capped with hydrogen and face each other across a gap.", "check_against_measurements": {"summary": "Barriers for holes were compared with 18 photoemission values from three groups, mostly of simple oxides on GaN. A change of insulator within one group's values was 0.63 eV off, against 1.03 eV for predicting no change, but among the metal oxides alone it was hardly better than predicting no change. Barriers for electrons failed the same check (1.6 eV off, no better than no change), and oxynitrides, the interface's own dipole and the other properties are unchecked.", "properties": {"barrier for holes": {"bar": "missed, with an error in a change of 0.63 eV, where 0.5 was allowed and predicting no change gives 1.03", "least_change_taken_as_resolved": "0.65 eV"}}, "failed": {"barrier for electrons": "an error in a change of 1.63 eV, against a bar of 0.50 and 1.60 for predicting no change"}}, "known_limit": "Against 12 measured cases on GaN and SiC, ten of this method's conduction edges were within about 0.8 eV, as often high as low. MgO's was about 3 eV too low, and that of an oxide of Al and Ti 1.5 eV too high. So a change in the barrier for electrons between insulators was no better than predicting none.", "caveats": ["By our own rule, a cell is partly crystallised if its cations' strongest Bragg peak is over half a perfect crystal's. Glassy ones have 0.15 to 0.4 of it, and some lie between.", "The hybrid's gaps of these glasses can miss those of real films by about 2 eV either way. Silica's is 9.9 eV against a measured 8.9 (Afanas'ev and Stesmans, 2000), and MgO's barriers on GaN are 2.3 eV for holes and 0.1 for electrons, against a measured 1.2 and 2.8 (Supardan and colleagues, 2019)."], "against_photoemission": "This very pair wasn't compared. In the check's SiO₂ on GaN, the barrier for holes is within 0.1 eV of the median of 2 series of measurements (whose values span 1.2 eV). Nitrogen moves the valence edge, and this design may miss by another amount.", "quench_ps": 13.8, "partly_crystallised": false, "strongest_bragg_peak_of_the_cations": 0.154, "barriers_ev": {"electrons": 1.871, "holes": 0.922}, "r2scan_gap_at_one_k_point_ev": 1.093, "largest_force_left_ev_angstrom": 0.058, "structure_from_learned_potential": {"lattice_angstrom": [[9.567, 5.524, 0.0], [-9.567, 5.524, 0.0], [0.0, 0.0, 47.968]], "sites_fractional": [["Ga", 0.0057, 0.5089, 0.5865], ["Ga", 0.1707, 0.8354, 0.5859], ["Ga", 0.9998, 0.0021, 0.5861], ["Ga", 0.1656, 0.3348, 0.5846], ["Ga", 0.3292, 0.669, 0.5854], ["Ga", 0.3328, 0.1665, 0.5822], ["Ga", 0.4987, 0.5047, 0.5866], ["Ga", 0.669, 0.8382, 0.5815], ["Ga", 0.5068, 0.0097, 0.5836], ["Ga", 0.6651, 0.3412, 0.5848], ["Ga", 0.8357, 0.6695, 0.5826], ["Ga", 0.8326, 0.1688, 0.5843], ["N", 0.1689, 0.6707, 0.5706], ["N", 0.3353, 0.0027, 0.5706], ["N", 0.1654, 0.1669, 0.5715], ["N", 0.3317, 0.5031, 0.5723], ["N", 0.4993, 0.8359, 0.5721], ["N", 0.4953, 0.3378, 0.5718], ["N", 0.6654, 0.667, 0.5713], ["N", 0.8365, 0.0032, 0.5707], ["N", 0.6711, 0.178, 0.5706], ["N", 0.8368, 0.5034, 0.5719], ["N", 0.0046, 0.8381, 0.5719], ["N", 0.0002, 0.3377, 0.5729], ["Ga", 0.1669, 0.6672, 0.5306], ["Ga", 0.333, 0.9995, 0.5304], ["Ga", 0.1659, 0.1663, 0.5306], ["Ga", 0.3333, 0.5006, 0.5312], ["Ga", 0.4988, 0.8332, 0.5307], ["Ga", 0.4996, 0.3343, 0.5307], ["Ga", 0.6659, 0.6657, 0.5304], ["Ga", 0.8347, 0.0009, 0.5303], ["Ga", 0.6674, 0.1684, 0.5304], ["Ga", 0.8345, 0.5, 0.5309], ["Ga", 0.0018, 0.8348, 0.531], ["Ga", 1.0, 0.3345, 0.5314], ["N", 0.0, 0.5, 0.5174], ["N", 0.1667, 0.8333, 0.5174], ["N", 0.0, 0.0, 0.5174], ["N", 0.1667, 0.3333, 0.5174], ["N", 0.3333, 0.6667, 0.5174], ["N", 0.3333, 0.1667, 0.5174], ["N", 0.5, 0.5, 0.5174], ["N", 0.6667, 0.8333, 0.5174], ["N", 0.5, 0.0, 0.5174], ["N", 0.6667, 0.3333, 0.5174], ["N", 0.8333, 0.6667, 0.5174], ["N", 0.8333, 0.1667, 0.5174], ["Ga", 0.0, 0.5, 0.4766], ["Ga", 0.1667, 0.8333, 0.4766], ["Ga", 0.0, 0.0, 0.4766], ["Ga", 0.1667, 0.3333, 0.4766], ["Ga", 0.3333, 0.6667, 0.4766], ["Ga", 0.3333, 0.1667, 0.4766], ["Ga", 0.5, 0.5, 0.4766], ["Ga", 0.6667, 0.8333, 0.4766], ["Ga", 0.5, 0.0, 0.4766], ["Ga", 0.6667, 0.3333, 0.4766], ["Ga", 0.8333, 0.6667, 0.4766], ["Ga", 0.8333, 0.1667, 0.4766], ["N", 0.1667, 0.6667, 0.4633], ["N", 0.3333, 1.0, 0.4633], ["N", 0.1667, 0.1667, 0.4633], ["N", 0.3333, 0.5, 0.4633], ["N", 0.5, 0.8333, 0.4633], ["N", 0.5, 0.3333, 0.4633], ["N", 0.6667, 0.6667, 0.4633], ["N", 0.8333, 1.0, 0.4633], ["N", 0.6667, 0.1667, 0.4633], ["N", 0.8333, 0.5, 0.4633], ["N", 0.0, 0.8333, 0.4633], ["N", 1.0, 0.3333, 0.4633], ["Ga", 0.1667, 0.6667, 0.4225], ["Ga", 0.3333, 1.0, 0.4225], ["Ga", 0.1667, 0.1667, 0.4225], ["Ga", 0.3333, 0.5, 0.4225], ["Ga", 0.5, 0.8333, 0.4225], ["Ga", 0.5, 0.3333, 0.4225], ["Ga", 0.6667, 0.6667, 0.4225], ["Ga", 0.8333, 1.0, 0.4225], ["Ga", 0.6667, 0.1667, 0.4225], ["Ga", 0.8333, 0.5, 0.4225], ["Ga", 0.0, 0.8333, 0.4225], ["Ga", 1.0, 0.3333, 0.4225], ["N", 0.0, 0.5, 0.4091], ["N", 0.1667, 0.8333, 0.4091], ["N", 0.0, 0.0, 0.4091], ["N", 0.1667, 0.3333, 0.4091], ["N", 0.3333, 0.6667, 0.4091], ["N", 0.3333, 0.1667, 0.4091], ["N", 0.5, 0.5, 0.4091], ["N", 0.6667, 0.8333, 0.4091], ["N", 0.5, 0.0, 0.4091], ["N", 0.6667, 0.3333, 0.4091], ["N", 0.8333, 0.6667, 0.4091], ["N", 0.8333, 0.1667, 0.4091], ["Ga", 0.0, 0.5, 0.3683], ["Ga", 0.1667, 0.8333, 0.3683], ["Ga", 0.0, 0.0, 0.3683], ["Ga", 0.1667, 0.3333, 0.3683], ["Ga", 0.3333, 0.6667, 0.3683], ["Ga", 0.3333, 0.1667, 0.3683], ["Ga", 0.5, 0.5, 0.3683], ["Ga", 0.6667, 0.8333, 0.3683], ["Ga", 0.5, 0.0, 0.3683], ["Ga", 0.6667, 0.3333, 0.3683], ["Ga", 0.8333, 0.6667, 0.3683], ["Ga", 0.8333, 0.1667, 0.3683], ["N", 0.1667, 0.6667, 0.355], ["N", 0.3333, 1.0, 0.355], ["N", 0.1667, 0.1667, 0.355], ["N", 0.3333, 0.5, 0.355], ["N", 0.5, 0.8333, 0.355], ["N", 0.5, 0.3333, 0.355], ["N", 0.6667, 0.6667, 0.355], ["N", 0.8333, 1.0, 0.355], ["N", 0.6667, 0.1667, 0.355], ["N", 0.8333, 0.5, 0.355], ["N", 0.0, 0.8333, 0.355], ["N", 1.0, 0.3333, 0.355], ["H", 0.3333, 1.0, 0.3337], ["H", 0.1667, 0.1667, 0.3337], ["H", 0.3333, 0.5, 0.3337], ["H", 0.5, 0.8333, 0.3337], ["H", 0.6667, 0.6667, 0.3337], ["H", 0.6667, 0.1667, 0.3337], ["H", 0.8333, 0.5, 0.3337], ["H", 0.0, 0.8333, 0.3337], ["H", 1.0, 0.3333, 0.3337], ["Ga", 0.0069, 0.4992, 0.0006], ["Ga", 0.1643, 0.8295, 0.0022], ["Ga", 0.9994, 0.9979, 0.0004], ["Ga", 0.173, 0.3343, 0.999], ["Ga", 0.3401, 0.6624, 0.0046], ["Ga", 0.3461, 0.1681, 0.9959], ["Ga", 0.5042, 0.4962, 0.0004], ["Ga", 0.6682, 0.8342, 0.9987], ["Ga", 0.5028, 0.9958, 0.9978], ["Ga", 0.6819, 0.3437, 0.9976], ["Ga", 0.8435, 0.6717, 0.0056], ["Ga", 0.838, 0.164, 0.9983], ["N", 0.1724, 0.6648, 0.014], ["N", 0.3362, 0.9984, 0.0114], ["N", 0.1747, 0.165, 0.0106], ["N", 0.3379, 0.4939, 0.0158], ["N", 0.5057, 0.8353, 0.0143], ["N", 0.5088, 0.3306, 0.0129], ["N", 0.6713, 0.6679, 0.0121], ["N", 0.8327, 0.9981, 0.0143], ["N", 0.67, 0.1687, 0.0104], ["N", 0.8425, 0.5044, 0.0145], ["N", 0.0032, 0.8383, 0.0165], ["N", 0.0038, 0.3301, 0.0128], ["Ga", 0.1668, 0.6659, 0.0547], ["Ga", 0.3347, 0.0011, 0.0532], ["Ga", 0.1687, 0.1668, 0.0527], ["Ga", 0.3334, 0.498, 0.0552], ["Ga", 0.502, 0.835, 0.0545], ["Ga", 0.501, 0.3322, 0.0534], ["Ga", 0.6658, 0.6673, 0.0541], ["Ga", 0.833, 0.9999, 0.054], ["Ga", 0.6674, 0.1671, 0.0526], ["Ga", 0.8337, 0.4989, 0.0549], ["Ga", 0.0008, 0.8352, 0.056], ["Ga", 0.0005, 0.3319, 0.0536], ["N", 0.0, 0.5, 0.0675], ["N", 0.1667, 0.8333, 0.0675], ["N", 0.0, 0.0, 0.0675], ["N", 0.1667, 0.3333, 0.0675], ["N", 0.3333, 0.6667, 0.0675], ["N", 0.3333, 0.1667, 0.0675], ["N", 0.5, 0.5, 0.0675], ["N", 0.6667, 0.8333, 0.0675], ["N", 0.5, 0.0, 0.0675], ["N", 0.6667, 0.3333, 0.0675], ["N", 0.8333, 0.6667, 0.0675], ["N", 0.8333, 0.1667, 0.0675], ["Ga", 0.0, 0.5, 0.1083], ["Ga", 0.1667, 0.8333, 0.1083], ["Ga", 0.0, 0.0, 0.1083], ["Ga", 0.1667, 0.3333, 0.1083], ["Ga", 0.3333, 0.6667, 0.1083], ["Ga", 0.3333, 0.1667, 0.1083], ["Ga", 0.5, 0.5, 0.1083], ["Ga", 0.6667, 0.8333, 0.1083], ["Ga", 0.5, 0.0, 0.1083], ["Ga", 0.6667, 0.3333, 0.1083], ["Ga", 0.8333, 0.6667, 0.1083], ["Ga", 0.8333, 0.1667, 0.1083], ["N", 0.1667, 0.6667, 0.1216], ["N", 0.3333, 1.0, 0.1216], ["N", 0.1667, 0.1667, 0.1216], ["N", 0.3333, 0.5, 0.1216], ["N", 0.5, 0.8333, 0.1216], ["N", 0.5, 0.3333, 0.1216], ["N", 0.6667, 0.6667, 0.1216], ["N", 0.8333, 1.0, 0.1216], ["N", 0.6667, 0.1667, 0.1216], ["N", 0.8333, 0.5, 0.1216], ["N", 0.0, 0.8333, 0.1216], ["N", 1.0, 0.3333, 0.1216], ["Ga", 0.1667, 0.6667, 0.1624], ["Ga", 0.3333, 1.0, 0.1624], ["Ga", 0.1667, 0.1667, 0.1624], ["Ga", 0.3333, 0.5, 0.1624], ["Ga", 0.5, 0.8333, 0.1624], ["Ga", 0.5, 0.3333, 0.1624], ["Ga", 0.6667, 0.6667, 0.1624], ["Ga", 0.8333, 1.0, 0.1624], ["Ga", 0.6667, 0.1667, 0.1624], ["Ga", 0.8333, 0.5, 0.1624], ["Ga", 0.0, 0.8333, 0.1624], ["Ga", 1.0, 0.3333, 0.1624], ["N", 0.0, 0.5, 0.1758], ["N", 0.1667, 0.8333, 0.1758], ["N", 0.0, 0.0, 0.1758], ["N", 0.1667, 0.3333, 0.1758], ["N", 0.3333, 0.6667, 0.1758], ["N", 0.3333, 0.1667, 0.1758], ["N", 0.5, 0.5, 0.1758], ["N", 0.6667, 0.8333, 0.1758], ["N", 0.5, 0.0, 0.1758], ["N", 0.6667, 0.3333, 0.1758], ["N", 0.8333, 0.6667, 0.1758], ["N", 0.8333, 0.1667, 0.1758], ["Ga", 0.0, 0.5, 0.2166], ["Ga", 0.1667, 0.8333, 0.2166], ["Ga", 0.0, 0.0, 0.2166], ["Ga", 0.1667, 0.3333, 0.2166], ["Ga", 0.3333, 0.6667, 0.2166], ["Ga", 0.3333, 0.1667, 0.2166], ["Ga", 0.5, 0.5, 0.2166], ["Ga", 0.6667, 0.8333, 0.2166], ["Ga", 0.5, 0.0, 0.2166], ["Ga", 0.6667, 0.3333, 0.2166], ["Ga", 0.8333, 0.6667, 0.2166], ["Ga", 0.8333, 0.1667, 0.2166], ["N", 0.1667, 0.6667, 0.2299], ["N", 0.3333, 1.0, 0.2299], ["N", 0.1667, 0.1667, 0.2299], ["N", 0.3333, 0.5, 0.2299], ["N", 0.5, 0.8333, 0.2299], ["N", 0.5, 0.3333, 0.2299], ["N", 0.6667, 0.6667, 0.2299], ["N", 0.8333, 1.0, 0.2299], ["N", 0.6667, 0.1667, 0.2299], ["N", 0.8333, 0.5, 0.2299], ["N", 0.0, 0.8333, 0.2299], ["N", 1.0, 0.3333, 0.2299], ["H", 0.3333, 1.0, 0.2512], ["H", 0.1667, 0.1667, 0.2512], ["H", 0.3333, 0.5, 0.2512], ["H", 0.5, 0.8333, 0.2512], ["H", 0.6667, 0.6667, 0.2512], ["H", 0.6667, 0.1667, 0.2512], ["H", 0.8333, 0.5, 0.2512], ["H", 0.0, 0.8333, 0.2512], ["H", 1.0, 0.3333, 0.2512], ["O", 0.1455, 0.5702, 0.8882], ["Si", 0.4183, 0.3086, 0.6921], ["N", 0.3494, 0.2568, 0.7751], ["O", 0.0444, 0.5569, 0.6232], ["O", 0.8108, 0.5294, 0.7675], ["O", 0.9207, 0.8014, 0.6761], ["Si", 0.5368, 0.8952, 0.8001], ["Si", 0.4057, 0.8961, 0.7445], ["O", 0.366, 0.4725, 0.8184], ["O", 0.8548, 0.3658, 0.9158], ["O", 0.4703, 0.7321, 0.8091], ["N", 0.9812, 0.2164, 0.7401], ["N", 0.1614, 0.8884, 0.7082], ["O", 0.7545, 0.511, 0.6698], ["Si", 0.3565, 0.4949, 0.9508], ["O", 0.481, 0.9399, 0.9602], ["Si", 0.6745, 0.1182, 0.64], ["Ta", 0.4374, 0.7823, 0.9385], ["N", 0.7077, 0.4079, 0.9583], ["O", 0.5985, 0.7693, 0.9037], ["O", 0.8079, 0.2953, 0.7712], ["Si", 0.6089, 0.4537, 0.8867], ["Si", 0.7089, 0.0968, 0.8473], ["O", 0.9374, 0.958, 0.7176], ["N", 0.4069, 0.1864, 0.9556], ["O", 0.3006, 0.3097, 0.6718], ["N", 0.9321, 0.9364, 0.8187], ["O", 0.3895, 0.2054, 0.8348], ["O", 0.1659, 0.1275, 0.9172], ["O", 0.8362, 0.4249, 0.8173], ["O", 0.5256, 0.4667, 0.7048], ["N", 0.6336, 0.3577, 0.8619], ["O", 0.9604, 0.206, 0.7974], ["N", 0.3921, 0.6552, 0.8633], ["Si", 0.9905, 0.8394, 0.8015], ["O", 0.928, 0.6843, 0.8156], ["Si", 0.4915, 0.939, 0.6814], ["O", 0.167, 0.3025, 0.6226], ["O", 0.9726, 0.8045, 0.7681], ["N", 0.3824, 0.0016, 0.6692], ["Si", 0.4669, 0.6165, 0.8904], ["O", 0.8124, 0.6751, 0.7251], ["Si", 0.1189, 0.7499, 0.94], ["O", 0.0793, 0.4659, 0.7676], ["Ta", 0.313, 0.0953, 0.9209], ["N", 0.9928, 0.0047, 0.6271], ["O", 0.6478, 0.0226, 0.668], ["O", 0.509, 0.5103, 0.8757], ["Si", 0.9039, 0.6644, 0.7498], ["O", 0.3912, 0.8235, 0.9028], ["O", 0.7528, 0.591, 0.8943], ["N", 0.9683, 0.6385, 0.922], ["O", 0.9195, 0.5325, 0.8654], ["N", 0.6581, 0.7223, 0.6696], ["Si", 0.0348, 0.9261, 0.6973], ["O", 0.7838, 0.8323, 0.8658], ["O", 0.0334, 0.0522, 0.8696], ["Si", 0.7355, 0.9006, 0.8899], ["Si", 0.279, 0.9032, 0.7917], ["Si", 0.7629, 0.3955, 0.7872], ["O", 0.4052, 0.121, 0.8858], ["O", 0.2496, 0.809, 0.8607], ["Si", 0.6605, 0.3669, 0.6516], ["N", 0.4887, 0.4688, 0.9613], ["N", 0.1528, 0.6699, 0.675], ["Si", 0.3351, 0.02, 0.7019], ["Si", 0.027, 0.1102, 0.9006], ["N", 0.3764, 0.5719, 0.9198], ["Si", 0.1485, 0.6243, 0.7571], ["Si", 0.3503, 0.6079, 0.8289], ["Ta", 0.7017, 0.6112, 0.6926], ["O", 0.9499, 0.9619, 0.9639], ["N", 0.275, 0.7271, 0.7333], ["Si", 0.8655, 0.034, 0.8009], ["O", 0.5677, 0.1084, 0.8453], ["Si", 0.7934, 0.3891, 0.8494], ["O", 0.3075, 0.124, 0.6246], ["Si", 0.9759, 0.0661, 0.7445], ["Si", 0.2905, 0.127, 0.7512], ["Si", 0.3532, 0.998, 0.6349], ["Ta", 0.0981, 0.7156, 0.8353], ["Si", 0.8682, 0.4717, 0.9412], ["O", 0.4464, 0.7785, 0.674], ["N", 0.5161, 0.0486, 0.6219], ["O", 0.2071, 0.9051, 0.9243], ["N", 0.7038, 0.0081, 0.8152], ["Ta", 0.9844, 0.3809, 0.8881], ["N", 0.1593, 0.8973, 0.814], ["O", 0.1871, 0.7288, 0.7838], ["N", 0.8627, 0.9902, 0.9142], ["N", 0.3286, 0.9908, 0.7607], ["Ta", 0.8402, 0.8356, 0.6427], ["O", 0.6428, 0.3977, 0.6198], ["Si", 0.1621, 0.7292, 0.7062], ["O", 0.6076, 0.3638, 0.7961], ["O", 0.206, 0.3747, 0.9616], ["Ta", 0.4319, 0.3435, 0.8067], ["N", 0.4627, 0.9802, 0.7142], ["O", 0.8379, 0.1291, 0.9609], ["O", 0.4162, 0.9323, 0.8091], ["O", 0.1148, 0.0578, 0.6767], ["O", 0.1249, 0.0707, 0.7524], ["O", 0.6717, 0.8533, 0.9587], ["O", 0.8335, 0.7018, 0.6208], ["O", 0.6894, 0.9997, 0.8739], ["Ta", 0.1793, 0.1708, 0.644], ["O", 0.1941, 0.5999, 0.8277], ["O", 0.7964, 0.1258, 0.621], ["Si", 0.9438, 0.9009, 0.8547], ["O", 0.0256, 0.635, 0.7351], ["Si", 0.8304, 0.9867, 0.95], ["N", 0.2152, 0.843, 0.6244], ["O", 0.4824, 0.5486, 0.6241], ["O", 0.5309, 0.3569, 0.9138], ["O", 0.5172, 0.2889, 0.6696], ["N", 0.3573, 0.1738, 0.7164], ["Si", 0.5411, 0.3614, 0.9482], ["Si", 0.9585, 0.2908, 0.7678], ["Si", 0.2905, 0.7117, 0.8793], ["O", 0.2399, 0.7104, 0.9452], ["O", 0.5226, 0.8959, 0.7655], ["O", 0.8582, 0.973, 0.7695], ["N", 0.0009, 0.7888, 0.8659], ["O", 0.9817, 0.4842, 0.9633], ["N", 0.8389, 0.2659, 0.8572], ["N", 0.0504, 0.2694, 0.8977], ["Si", 0.1725, 0.6825, 0.6405], ["O", 0.6682, 0.8366, 0.6219], ["O", 0.0695, 0.7786, 0.9693], ["Ta", 0.5099, 0.7057, 0.6436], ["Si", 0.9186, 0.6551, 0.8889], ["Si", 0.4919, 0.1892, 0.8572], ["O", 0.7337, 0.2742, 0.6527], ["O", 0.323, 0.6737, 0.6266], ["O", 0.4005, 0.6449, 0.9692]]}, "structure_after_r2scan": {"lattice_angstrom": [[9.567, 5.524, 0.0], [-9.567, 5.524, 0.0], [0.0, 0.0, 47.968]], "sites_fractional": [["Ga", 0.0008, 0.5057, 0.5863], ["Ga", 0.1666, 0.832, 0.5857], ["Ga", 0.9955, 0.9986, 0.5861], ["Ga", 0.1616, 0.332, 0.585], ["Ga", 0.324, 0.6652, 0.5856], ["Ga", 0.3286, 0.1637, 0.5825], ["Ga", 0.4944, 0.5017, 0.5866], ["Ga", 0.6643, 0.8353, 0.5818], ["Ga", 0.5022, 0.0072, 0.584], ["Ga", 0.6603, 0.3389, 0.5853], ["Ga", 0.8317, 0.6673, 0.5829], ["Ga", 0.8278, 0.1652, 0.5848], ["N", 0.1649, 0.6677, 0.5704], ["N", 0.3315, 0.0005, 0.5706], ["N", 0.1619, 0.1646, 0.5716], ["N", 0.3271, 0.5, 0.5722], ["N", 0.4949, 0.8333, 0.5721], ["N", 0.4912, 0.335, 0.5716], ["N", 0.6616, 0.6649, 0.5712], ["N", 0.8321, 0.0005, 0.5708], ["N", 0.6671, 0.1757, 0.5709], ["N", 0.832, 0.5008, 0.572], ["N", 0.0007, 0.8351, 0.5718], ["N", 0.9959, 0.3343, 0.573], ["Ga", 0.1666, 0.6669, 0.5306], ["Ga", 0.3327, 0.9994, 0.5304], ["Ga", 0.1656, 0.1662, 0.5308], ["Ga", 0.3325, 0.5001, 0.5313], ["Ga", 0.4982, 0.8329, 0.5309], ["Ga", 0.499, 0.3339, 0.5308], ["Ga", 0.6655, 0.6656, 0.5305], ["Ga", 0.8342, 0.0006, 0.5304], ["Ga", 0.6671, 0.1684, 0.5307], ["Ga", 0.8338, 0.4997, 0.5311], ["Ga", 0.0011, 0.8343, 0.5311], ["Ga", 0.9994, 0.3339, 0.5316], ["N", 0.0, 0.5, 0.5174], ["N", 0.1667, 0.8333, 0.5174], ["N", 0.0, 0.0, 0.5174], ["N", 0.1667, 0.3333, 0.5174], ["N", 0.3333, 0.6667, 0.5174], ["N", 0.3333, 0.1667, 0.5174], ["N", 0.5, 0.5, 0.5174], ["N", 0.6667, 0.8333, 0.5174], ["N", 0.5, 0.0, 0.5174], ["N", 0.6667, 0.3333, 0.5174], ["N", 0.8333, 0.6667, 0.5174], ["N", 0.8333, 0.1667, 0.5174], ["Ga", 0.0, 0.5, 0.4766], ["Ga", 0.1667, 0.8333, 0.4766], ["Ga", 0.0, 0.0, 0.4766], ["Ga", 0.1667, 0.3333, 0.4766], ["Ga", 0.3333, 0.6667, 0.4766], ["Ga", 0.3333, 0.1667, 0.4766], ["Ga", 0.5, 0.5, 0.4766], ["Ga", 0.6667, 0.8333, 0.4766], ["Ga", 0.5, 0.0, 0.4766], ["Ga", 0.6667, 0.3333, 0.4766], ["Ga", 0.8333, 0.6667, 0.4766], ["Ga", 0.8333, 0.1667, 0.4766], ["N", 0.1667, 0.6667, 0.4633], ["N", 0.3333, 1.0, 0.4633], ["N", 0.1667, 0.1667, 0.4633], ["N", 0.3333, 0.5, 0.4633], ["N", 0.5, 0.8333, 0.4633], ["N", 0.5, 0.3333, 0.4633], ["N", 0.6667, 0.6667, 0.4633], ["N", 0.8333, 1.0, 0.4633], ["N", 0.6667, 0.1667, 0.4633], ["N", 0.8333, 0.5, 0.4633], ["N", 0.0, 0.8333, 0.4633], ["N", 1.0, 0.3333, 0.4633], ["Ga", 0.1667, 0.6667, 0.4225], ["Ga", 0.3333, 1.0, 0.4225], ["Ga", 0.1667, 0.1667, 0.4225], ["Ga", 0.3333, 0.5, 0.4225], ["Ga", 0.5, 0.8333, 0.4225], ["Ga", 0.5, 0.3333, 0.4225], ["Ga", 0.6667, 0.6667, 0.4225], ["Ga", 0.8333, 1.0, 0.4225], ["Ga", 0.6667, 0.1667, 0.4225], ["Ga", 0.8333, 0.5, 0.4225], ["Ga", 0.0, 0.8333, 0.4225], ["Ga", 1.0, 0.3333, 0.4225], ["N", 0.0, 0.5, 0.4091], ["N", 0.1667, 0.8333, 0.4091], ["N", 0.0, 0.0, 0.4091], ["N", 0.1667, 0.3333, 0.4091], ["N", 0.3333, 0.6667, 0.4091], ["N", 0.3333, 0.1667, 0.4091], ["N", 0.5, 0.5, 0.4091], ["N", 0.6667, 0.8333, 0.4091], ["N", 0.5, 0.0, 0.4091], ["N", 0.6667, 0.3333, 0.4091], ["N", 0.8333, 0.6667, 0.4091], ["N", 0.8333, 0.1667, 0.4091], ["Ga", 0.0, 0.5, 0.3683], ["Ga", 0.1667, 0.8333, 0.3683], ["Ga", 0.0, 0.0, 0.3683], ["Ga", 0.1667, 0.3333, 0.3683], ["Ga", 0.3333, 0.6667, 0.3683], ["Ga", 0.3333, 0.1667, 0.3683], ["Ga", 0.5, 0.5, 0.3683], ["Ga", 0.6667, 0.8333, 0.3683], ["Ga", 0.5, 0.0, 0.3683], ["Ga", 0.6667, 0.3333, 0.3683], ["Ga", 0.8333, 0.6667, 0.3683], ["Ga", 0.8333, 0.1667, 0.3683], ["N", 0.1667, 0.6667, 0.355], ["N", 0.3333, 1.0, 0.355], ["N", 0.1667, 0.1667, 0.355], ["N", 0.3333, 0.5, 0.355], ["N", 0.5, 0.8333, 0.355], ["N", 0.5, 0.3333, 0.355], ["N", 0.6667, 0.6667, 0.355], ["N", 0.8333, 1.0, 0.355], ["N", 0.6667, 0.1667, 0.355], ["N", 0.8333, 0.5, 0.355], ["N", 0.0, 0.8333, 0.355], ["N", 1.0, 0.3333, 0.355], ["H", 0.3333, 1.0, 0.3337], ["H", 0.1667, 0.1667, 0.3337], ["H", 0.3333, 0.5, 0.3337], ["H", 0.5, 0.8333, 0.3337], ["H", 0.6667, 0.6667, 0.3337], ["H", 0.6667, 0.1667, 0.3337], ["H", 0.8333, 0.5, 0.3337], ["H", 0.0, 0.8333, 0.3337], ["H", 1.0, 0.3333, 0.3337], ["Ga", 0.0023, 0.4962, 0.9998], ["Ga", 0.157, 0.826, 0.0025], ["Ga", 0.0005, 0.0017, 0.001], ["Ga", 0.1718, 0.3347, 0.9994], ["Ga", 0.3398, 0.6629, 0.0052], ["Ga", 0.3415, 0.1669, 0.9965], ["Ga", 0.5048, 0.4978, 0.0], ["Ga", 0.6715, 0.8345, 0.9992], ["Ga", 0.5011, 0.9934, 0.9974], ["Ga", 0.6776, 0.3422, 0.9976], ["Ga", 0.8509, 0.6753, 0.0026], ["Ga", 0.8372, 0.1641, 0.9982], ["N", 0.1695, 0.6633, 0.0135], ["N", 0.3327, 0.995, 0.0108], ["N", 0.1747, 0.1675, 0.0115], ["N", 0.3388, 0.4952, 0.0157], ["N", 0.5065, 0.8349, 0.0142], ["N", 0.5061, 0.3302, 0.0128], ["N", 0.6748, 0.6672, 0.0118], ["N", 0.8339, 0.0001, 0.0147], ["N", 0.6678, 0.1672, 0.0103], ["N", 0.8403, 0.5039, 0.014], ["N", 0.0034, 0.8422, 0.0171], ["N", 0.0028, 0.3304, 0.0129], ["Ga", 0.166, 0.6654, 0.0545], ["Ga", 0.334, 0.0004, 0.053], ["Ga", 0.1684, 0.167, 0.053], ["Ga", 0.3336, 0.4978, 0.0552], ["Ga", 0.5024, 0.8353, 0.0544], ["Ga", 0.5007, 0.3324, 0.0533], ["Ga", 0.6674, 0.6671, 0.0535], ["Ga", 0.8333, 0.0002, 0.0542], ["Ga", 0.6671, 0.1669, 0.0524], ["Ga", 0.8334, 0.4997, 0.0543], ["Ga", 0.9998, 0.835, 0.0562], ["Ga", 0.0002, 0.3321, 0.0535], ["N", 0.0, 0.5, 0.0675], ["N", 0.1667, 0.8333, 0.0675], ["N", 0.0, 0.0, 0.0675], ["N", 0.1667, 0.3333, 0.0675], ["N", 0.3333, 0.6667, 0.0675], ["N", 0.3333, 0.1667, 0.0675], ["N", 0.5, 0.5, 0.0675], ["N", 0.6667, 0.8333, 0.0675], ["N", 0.5, 0.0, 0.0675], ["N", 0.6667, 0.3333, 0.0675], ["N", 0.8333, 0.6667, 0.0675], ["N", 0.8333, 0.1667, 0.0675], ["Ga", 0.0, 0.5, 0.1083], ["Ga", 0.1667, 0.8333, 0.1083], ["Ga", 0.0, 0.0, 0.1083], ["Ga", 0.1667, 0.3333, 0.1083], ["Ga", 0.3333, 0.6667, 0.1083], ["Ga", 0.3333, 0.1667, 0.1083], ["Ga", 0.5, 0.5, 0.1083], ["Ga", 0.6667, 0.8333, 0.1083], ["Ga", 0.5, 0.0, 0.1083], ["Ga", 0.6667, 0.3333, 0.1083], ["Ga", 0.8333, 0.6667, 0.1083], ["Ga", 0.8333, 0.1667, 0.1083], ["N", 0.1667, 0.6667, 0.1216], ["N", 0.3333, 1.0, 0.1216], ["N", 0.1667, 0.1667, 0.1216], ["N", 0.3333, 0.5, 0.1216], ["N", 0.5, 0.8333, 0.1216], ["N", 0.5, 0.3333, 0.1216], ["N", 0.6667, 0.6667, 0.1216], ["N", 0.8333, 1.0, 0.1216], ["N", 0.6667, 0.1667, 0.1216], ["N", 0.8333, 0.5, 0.1216], ["N", 0.0, 0.8333, 0.1216], ["N", 1.0, 0.3333, 0.1216], ["Ga", 0.1667, 0.6667, 0.1624], ["Ga", 0.3333, 1.0, 0.1624], ["Ga", 0.1667, 0.1667, 0.1624], ["Ga", 0.3333, 0.5, 0.1624], ["Ga", 0.5, 0.8333, 0.1624], ["Ga", 0.5, 0.3333, 0.1624], ["Ga", 0.6667, 0.6667, 0.1624], ["Ga", 0.8333, 1.0, 0.1624], ["Ga", 0.6667, 0.1667, 0.1624], ["Ga", 0.8333, 0.5, 0.1624], ["Ga", 0.0, 0.8333, 0.1624], ["Ga", 1.0, 0.3333, 0.1624], ["N", 0.0, 0.5, 0.1758], ["N", 0.1667, 0.8333, 0.1758], ["N", 0.0, 0.0, 0.1758], ["N", 0.1667, 0.3333, 0.1758], ["N", 0.3333, 0.6667, 0.1758], ["N", 0.3333, 0.1667, 0.1758], ["N", 0.5, 0.5, 0.1758], ["N", 0.6667, 0.8333, 0.1758], ["N", 0.5, 0.0, 0.1758], ["N", 0.6667, 0.3333, 0.1758], ["N", 0.8333, 0.6667, 0.1758], ["N", 0.8333, 0.1667, 0.1758], ["Ga", 0.0, 0.5, 0.2166], ["Ga", 0.1667, 0.8333, 0.2166], ["Ga", 0.0, 0.0, 0.2166], ["Ga", 0.1667, 0.3333, 0.2166], ["Ga", 0.3333, 0.6667, 0.2166], ["Ga", 0.3333, 0.1667, 0.2166], ["Ga", 0.5, 0.5, 0.2166], ["Ga", 0.6667, 0.8333, 0.2166], ["Ga", 0.5, 0.0, 0.2166], ["Ga", 0.6667, 0.3333, 0.2166], ["Ga", 0.8333, 0.6667, 0.2166], ["Ga", 0.8333, 0.1667, 0.2166], ["N", 0.1667, 0.6667, 0.2299], ["N", 0.3333, 1.0, 0.2299], ["N", 0.1667, 0.1667, 0.2299], ["N", 0.3333, 0.5, 0.2299], ["N", 0.5, 0.8333, 0.2299], ["N", 0.5, 0.3333, 0.2299], ["N", 0.6667, 0.6667, 0.2299], ["N", 0.8333, 1.0, 0.2299], ["N", 0.6667, 0.1667, 0.2299], ["N", 0.8333, 0.5, 0.2299], ["N", 0.0, 0.8333, 0.2299], ["N", 1.0, 0.3333, 0.2299], ["H", 0.3333, 1.0, 0.2512], ["H", 0.1667, 0.1667, 0.2512], ["H", 0.3333, 0.5, 0.2512], ["H", 0.5, 0.8333, 0.2512], ["H", 0.6667, 0.6667, 0.2512], ["H", 0.6667, 0.1667, 0.2512], ["H", 0.8333, 0.5, 0.2512], ["H", 0.0, 0.8333, 0.2512], ["H", 1.0, 0.3333, 0.2512], ["O", 0.1222, 0.5683, 0.8864], ["Si", 0.4116, 0.2993, 0.6924], ["N", 0.322, 0.2409, 0.7757], ["O", 0.0329, 0.5528, 0.6229], ["O", 0.7907, 0.519, 0.7676], ["O", 0.9027, 0.7931, 0.6764], ["Si", 0.5151, 0.8827, 0.8002], ["Si", 0.3855, 0.8839, 0.7445], ["O", 0.3435, 0.4594, 0.8192], ["O", 0.8374, 0.3544, 0.9152], ["O", 0.4462, 0.719, 0.8088], ["N", 0.9572, 0.2037, 0.7404], ["N", 0.1432, 0.8792, 0.7076], ["O", 0.7459, 0.5077, 0.6696], ["Si", 0.3471, 0.4936, 0.9507], ["O", 0.473, 0.9324, 0.9599], ["Si", 0.6665, 0.1146, 0.6403], ["Ta", 0.3957, 0.7696, 0.9383], ["N", 0.6918, 0.3959, 0.9581], ["O", 0.5827, 0.7638, 0.9037], ["O", 0.7826, 0.2819, 0.771], ["Si", 0.5849, 0.4428, 0.8866], ["Si", 0.6878, 0.0846, 0.8476], ["O", 0.9148, 0.9485, 0.717], ["N", 0.3902, 0.1831, 0.9561], ["O", 0.2974, 0.3003, 0.671], ["N", 0.9133, 0.9269, 0.8189], ["O", 0.3642, 0.1862, 0.8346], ["O", 0.1573, 0.136, 0.9166], ["O", 0.8101, 0.4135, 0.8171], ["O", 0.5157, 0.4584, 0.7048], ["N", 0.6068, 0.3439, 0.8618], ["O", 0.9364, 0.1949, 0.7975], ["N", 0.3738, 0.6498, 0.863], ["Si", 0.9699, 0.8287, 0.8016], ["O", 0.9062, 0.6738, 0.8157], ["Si", 0.4788, 0.9355, 0.6815], ["O", 0.1557, 0.2955, 0.6229], ["O", 0.9534, 0.7944, 0.7682], ["N", 0.3691, 0.997, 0.6692], ["Si", 0.4501, 0.6148, 0.8905], ["O", 0.794, 0.6683, 0.7257], ["Si", 0.0829, 0.7419, 0.9413], ["O", 0.0545, 0.4546, 0.7674], ["Ta", 0.2942, 0.0908, 0.9216], ["N", 0.9853, 0.9971, 0.6266], ["O", 0.6368, 0.0231, 0.6688], ["O", 0.4854, 0.5016, 0.8767], ["Si", 0.8848, 0.6544, 0.7501], ["O", 0.3609, 0.8143, 0.9023], ["O", 0.7298, 0.5787, 0.8942], ["N", 0.9438, 0.6264, 0.922], ["O", 0.8916, 0.5191, 0.8651], ["N", 0.6423, 0.713, 0.6693], ["Si", 0.0169, 0.9194, 0.6975], ["O", 0.7701, 0.8263, 0.8666], ["O", 0.0229, 0.0442, 0.8693], ["Si", 0.7227, 0.895, 0.8908], ["Si", 0.2587, 0.8921, 0.7916], ["Si", 0.7378, 0.3828, 0.7868], ["O", 0.3807, 0.1063, 0.8863], ["O", 0.2359, 0.8068, 0.8581], ["Si", 0.6542, 0.3625, 0.6518], ["N", 0.4825, 0.4707, 0.9607], ["N", 0.1391, 0.6623, 0.6747], ["Si", 0.3177, 0.0101, 0.7019], ["Si", 0.0149, 0.1075, 0.8995], ["N", 0.3551, 0.5697, 0.9199], ["Si", 0.1276, 0.613, 0.7569], ["Si", 0.3282, 0.5952, 0.8289], ["Ta", 0.6907, 0.6053, 0.6926], ["O", 0.9693, 0.9802, 0.9636], ["N", 0.254, 0.7155, 0.7331], ["Si", 0.8443, 0.0225, 0.8009], ["O", 0.5439, 0.0922, 0.8465], ["Si", 0.7668, 0.3757, 0.849], ["O", 0.2971, 0.1185, 0.6244], ["Si", 0.9543, 0.0551, 0.7443], ["Si", 0.27, 0.1144, 0.7512], ["Si", 0.3434, 0.9933, 0.635], ["Ta", 0.0755, 0.7029, 0.8352], ["Si", 0.8504, 0.457, 0.941], ["O", 0.4351, 0.7769, 0.673], ["N", 0.5077, 0.0453, 0.6222], ["O", 0.1749, 0.9022, 0.9285], ["N", 0.6816, 0.9945, 0.8155], ["Ta", 0.9649, 0.3742, 0.8865], ["N", 0.1376, 0.8842, 0.8136], ["O", 0.1698, 0.7171, 0.7836], ["N", 0.8554, 0.9857, 0.9144], ["N", 0.3079, 0.9787, 0.7606], ["Ta", 0.8297, 0.8319, 0.6424], ["O", 0.6312, 0.3914, 0.6201], ["Si", 0.1444, 0.7201, 0.7059], ["O", 0.5817, 0.35, 0.7954], ["O", 0.1991, 0.3717, 0.962], ["Ta", 0.406, 0.327, 0.8071], ["N", 0.4432, 0.9685, 0.7143], ["O", 0.8405, 0.1308, 0.961], ["O", 0.3971, 0.9233, 0.8088], ["O", 0.0976, 0.0526, 0.6771], ["O", 0.1044, 0.0584, 0.7509], ["O", 0.6893, 0.8532, 0.9609], ["O", 0.8238, 0.6978, 0.6209], ["O", 0.6766, 0.994, 0.8748], ["Ta", 0.1686, 0.1642, 0.6443], ["O", 0.1705, 0.5851, 0.8281], ["O", 0.7858, 0.1164, 0.6212], ["Si", 0.9281, 0.8924, 0.8548], ["O", 0.0053, 0.6254, 0.7348], ["Si", 0.8371, 0.9888, 0.9506], ["N", 0.2065, 0.8385, 0.6243], ["O", 0.4717, 0.5448, 0.6233], ["O", 0.5095, 0.3444, 0.9138], ["O", 0.5143, 0.2799, 0.6706], ["N", 0.343, 0.1647, 0.7165], ["Si", 0.5266, 0.3552, 0.9482], ["Si", 0.9339, 0.2786, 0.7677], ["Si", 0.2694, 0.7064, 0.8774], ["O", 0.2087, 0.708, 0.9473], ["O", 0.5012, 0.8821, 0.7655], ["O", 0.8385, 0.9611, 0.7696], ["N", 0.9817, 0.7769, 0.8662], ["O", 0.9639, 0.4681, 0.9629], ["N", 0.8152, 0.2555, 0.8569], ["N", 0.034, 0.2647, 0.8951], ["Si", 0.1616, 0.6767, 0.6404], ["O", 0.6592, 0.8316, 0.6221], ["O", 0.0261, 0.7474, 0.972], ["Ta", 0.4995, 0.7003, 0.6437], ["Si", 0.8949, 0.6423, 0.8885], ["Si", 0.4665, 0.173, 0.8574], ["O", 0.732, 0.2738, 0.6516], ["O", 0.3105, 0.6667, 0.6261], ["O", 0.3857, 0.6431, 0.9687]]}, "definitions": "The barrier for holes is the channel's valence edge less the insulator's, and that for electrons is the insulator's conduction edge less the channel's. By our own rule, the glass's valence edge passes over one filled level for every 20 anions, which in oxides usually puts it 0.2 to 0.7 eV under the highest, and with nitrogen can put it further. Its conduction edge passes over up to as many empty levels that are spread over fewer than ten atoms.", "run_times": ["r²SCAN and HSE06 on the channel's crystal (4 atoms): 11 s on 16 vCPUs (Intel Xeon).", "melt, quench and vibrations of the glass with PET-MAD, 6 runs (113 atoms): 2,374 to 2,473 s each on 4 vCPUs (AMD EPYC).", "r²SCAN relaxation of the glass in the DFT code, 6 runs (113 atoms): 120 to 765 s each on 16 vCPUs (AMD EPYC, Intel Xeon).", "levels of the glass in the DFT code, once with HSE06 and twice with dielectric-dependent PBE0, 6 runs (113 atoms): 198 to 462 s each on 16 vCPUs (AMD EPYC, Intel Xeon).", "melt and quench of the insulator on the channel with PET-MAD, 10 runs (303 atoms): 1,534 to 1,923 s each on 16 vCPUs (AMD EPYC, Intel Xeon).", "r²SCAN relaxation of the stack in the DFT code, 10 runs (393 atoms): 356 to 1,031 s each on 16 vCPUs (AMD EPYC, Intel Xeon)."]}